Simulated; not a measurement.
{"formula": "Sr4BiO(PO4)3", "space_group": "P2_1/m", "property": "large polarons", "method": {"name": "r²SCAN, by Fröhlich's model and Feynman's solution of it, from the band masses, the Born charges and the vibrations at Γ", "program": "dft", "known_error": "In our tests on six simple semiconductors and halides, the electrons' coupling lay within 20% of the value that follows from measurements in five (listed by Devreese, arXiv:cond-mat/0004497) and was half of it in CuCl (whose measured phonon we took from memory), and holes, edges of d or f bands and compounds of Pb, Bi or Po weren't tested."}, "notes": ["Spin–orbit coupling is left out. Where an edge is made of the levels of Bi, other than s levels, it can change that carrier's mass severalfold, and the other values change with the mass.", "Masses are in electron masses, at the polar phonons' energy from each band edge, and α is the Fröhlich coupling. The model leaves out short-range forces, which can trap a carrier whatever its α.", "Here k is in the reciprocal vectors of the cell that is given.", "The remaining notes are on the crystal's structure and ground state.", "With spin–orbit coupling a gap in r²SCAN is usually too narrow, so it needn't be nearer the real one than the gap without."], "caution": "Some of these results are doubtful; see the notes after them.", "values": {"electron_frohlich_coupling": null, "electron_polaron_binding_meV": null, "electron_polaron_mass_m_e": null, "hole_frohlich_coupling": null, "hole_polaron_binding_meV": null, "hole_polaron_mass_m_e": null, "mean_longitudinal_polar_phonon_meV": null}, "structure": {"cell": {"a": 9.63, "b": 7.27, "c": 9.804, "beta": 119.72}, "sites": [["Sr", "2e", 0.0106, 0.25, 0.2354], ["Sr", "2e", 0.2283, 0.25, 0.9818], ["Sr", "4f", 0.3374, 0.0016, 0.6739], ["Bi", "2e", 0.7638, 0.25, 0.7605], ["P", "2e", 0.3882, 0.25, 0.362], ["P", "2e", 0.63, 0.25, 0.0365], ["P", "2e", 0.965, 0.25, 0.5946], ["O", "2e", 0.1476, 0.25, 0.6726], ["O", "2e", 0.3312, 0.25, 0.4833], ["O", "2e", 0.5228, 0.25, 0.8561], ["O", "2e", 0.5274, 0.25, 0.1177], ["O", "2e", 0.5718, 0.25, 0.4419], ["O", "2e", 0.8846, 0.25, 0.4149], ["O", "2e", 0.9692, 0.25, 0.9688], ["O", "4f", 0.0949, 0.5806, 0.3518], ["O", "4f", 0.2631, 0.577, 0.9072], ["O", "4f", 0.3218, 0.0801, 0.2523]], "relaxed_in": "r²SCAN", "starting_structure": "a calculated one from the Materials Project"}, "ground_state": {"method": "r²SCAN", "program": "dft", "energy_above_hull_meV_per_atom": 7, "magnetic_order": "none"}, "notes_on_the_results": {"notes": ["A vibration at Γ is too near zero to tell whether the crystal would distort. It lies at 20i cm⁻¹, and its kinetic energy is 50% O and 39% Sr.", "ε∞ is 3.05. What follows is for the undistorted crystal, and leaves out any vibration that stays imaginary with the long wave's own field. By the others, 1/ε∞ − 1/ε₀, as a mean over directions, is 0.239. The longitudinal polar modes that screen most lie between 23 and 136 meV. One mean stands for them only roughly. Of all this, only ε∞ counts as a value.", "Electrons, at the zone-boundary point k = (0.5, 0, −0.5): the conductivity mass is 2.1, and α uses ⟨√m⟩² = 2.4. Summed over the polar modes, α is 6.68, and with a mean phonon of 47 meV the length √(ħ/2mω) is 5.8 Å. The polaron is bound by 359 meV, and its mass is 66. With the band's anisotropy, the coupling is taken to add to the polaron's mass as α = 7.99 would in a round band. By direction and band, the masses run from about 1.2 to 7.6 or more, so one mass stands for them only roughly. The polaron's binding and mass are unsure, since so strongly coupled a carrier may well trap itself and hop, which a large polaron's model doesn't describe. None of these numbers for the electrons counts as a value, since the crystal may distort.", "Holes, at a point near k = (0.03, 0.42, −0.48): the conductivity mass is 2.2, and α uses ⟨√m⟩² = 2.4. Summed over the polar modes, α is 6.72, and with a mean phonon of 47 meV the length √(ħ/2mω) is 5.8 Å. The polaron is bound by 360 meV, and its mass is 36. The polaron's binding and mass are unsure, since so strongly coupled a carrier may well trap itself and hop, which a large polaron's model doesn't describe. None of these numbers for the holes counts as a value, since the crystal may distort.", "The remaining notes are on the crystal's structure and ground state.", "The ground state's band edges weren't searched for again with spin–orbit coupling, so its gap with that may be too wide.", "Without spin–orbit coupling, a wide gap in r²SCAN of an oxide of Bi is typically within about 10% of the measured edge of absorption."]}, "run_times": {"this_property": ["r²SCAN DFPT Γ-point phonons, permittivity and Born charges with their ground state (42 atoms, 16 k-points, further k-points of its own for the field's response): 3.6 min on 16 vCPUs (Intel Xeon).", "r²SCAN single point with band energies, 3 runs (42 atoms, 16 k-points): from 15 s (bands at 6 k-points) to 3.1 min (bands at 393 k-points) on 16 vCPUs (Intel Xeon), summing to 4.8 min.", "r²SCAN single point with band energies (42 atoms, 16 k-points, bands at 1 k-point): 43 s on 4 vCPUs (Intel Xeon).", "Together these used 2.3 vCPU-hours."]}}